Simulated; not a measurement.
{"fragment": "CHCHCHC", "formula": "C4H3", "face": "C54-TiSi₂(111)", "about": "Part of a network of reactions for the thermal atomic layer deposition of TiSi2 on itself. The slab was cut from the crystal at rev-vdW-DF2's lattice (a = 4.805, b = 8.267, c = 8.541 Å), and is 6.9 Å thick, with its lowest 42% of atoms held and Si outermost. In rev-vdW-DF2 it had the lowest surface energy of 26 endings of 9 low-index faces that aren't polar, each in its smallest cell, at chemical potentials midway between those of the film's equilibria with its two neighbouring solids. In rev-vdW-DF2's tests of this slab with Cl, CO and an adatom, a finer k-mesh than the energies' moved an energy of adsorption by up to 0.01 eV (1.1%), a wider cell (where the site was the same) by 0.006 eV (0.5%), and more held layers by 0.04 eV (3.5%), where the percentages are of those energies' mean size. The film is taken to be this form of the crystal, though it may grow in another, or be amorphous.", "method": "Plane-wave PAW DFT. rev-vdW-DF2 made the structures and vibrations, from starts that learned potentials proposed, and r²SCAN+rVV10, optB88-vdW and RPBE are single points on those structures. optB88-vdW is close kin to rev-vdW-DF2, so their agreement shows little, and RPBE has no dispersion, so it binds large fragments too weakly. A star marks what is adsorbed. Each fragment is alone in its cell on a clean face, where a film that grows is crowded and rough. Energies are electronic, with no zero-point energy unless they say so. The slab is Ti24Si48, with its lowest 30 atoms held, in a cell of 1.36 nm² by 22.5 Å, with a dipole correction. Its k-mesh is 2×2 shifted for structures and 3×3 for energies, which are extrapolated from a Gaussian smearing of 0.2 eV. Each energy had a search for lower electronic states. rev-vdW-DF2's also tested for a magnet, and the other methods have spin only where it found one. Free molecules and solids were relaxed in rev-vdW-DF2 too, in cells and meshes of their own, and each method has one cutoff for them and the slab. Atoms count as bonded within 1.22 times the sum of their covalent radii plus 0.1 Å, and hollows of different stacking aren't told apart. Wavenumbers are with the slab held still, so by the reduced mass the stretch of a bond to one of its atoms is too low, by up to about half where that atom is much the lighter.", "search": "The learned potential PET-MAD relaxed 112 starts, which were made by docking it at random sites. It then tried 64 changes to the lowest. Another learned potential relaxed 144 more starts. DFT relaxed 5 of the proposed structures.", "known_errors": ["Against 9 binding energies of H, O and small molecules on Ru, Rh and Ir, derived from measurements, the mean absolute error was 0.33 eV (29% of the mean size) in rev-vdW-DF2, 0.49 (43%) in r²SCAN+rVV10, 0.33 (29%) in optB88-vdW and 0.29 (25%) in RPBE. In rev-vdW-DF2, all of them were too strong. RPBE's error is mostly that of NH₃ and two alkanes, which it binds too weakly or not at all. In rev-vdW-DF2, 7 differences between them of over 0.2 eV (0.61 on average) were 25% off, and 100% had the right sign. So rev-vdW-DF2 missed our pass mark (0.2 eV and 25%, with differences under 50% off and 85% right in sign). Trends between faces are barely tested. No measured case had a halogen, a precursor or a large ligand, or was on Mo or a compound.", "A random 75 early fragments were searched again, about three times as hard and from another seed. In rev-vdW-DF2 that found a state over 0.1 eV lower (3% of a mean formation energy) in 6 of them, by at most 0.8 eV. The larger ones among them had had about 50 to 65 starts on PET-MAD, where later ones have 112."], "first_starts_that_became_something_else_on_PET-MAD": {"cyclo[CCHCHCH]*": 2, "CHCHCCH*": 1}, "formation_energy_eV": {"reaction": "4 CH4(g) → CHCHCHC* + 6.5 H2(g)", "rev-vdW-DF2": 4.61, "r²SCAN+rVV10": 5.27, "optB88-vdW": 4.59, "RPBE": 5.98, "range": "1.39 eV, 27% of their mean size (0.68 eV without RPBE)", "signs": "agree"}, "in_rev-vdW-DF2": {"bonded": "C to 2 Si and 1 Ti; C to 1 Ti (×2); C to 1 Si and 1 Ti", "bonds_to_the_slab_Å": {"C1–Si(s)": [1.82, 1.89], "C1–Ti(s)": [2.25], "C2–Ti(s)": [2.35], "C4–Ti(s)": [2.46], "C6–Si(s)": [1.86], "C6–Ti(s)": [2.56]}, "own_bonds_Å": {"C1–C2": 1.42, "C2–H3": 1.09, "C2–C4": 1.42, "C4–H5": 1.09, "C4–C6": 1.42, "C6–H7": 1.09}, "bader_charge_e": -2.52, "bader_charges_e": {"C1": -1.56, "C2": -0.12, "H3": 0.05, "C4": -0.12, "H5": 0.05, "C6": -0.86, "H7": 0.05}, "work_function_eV": {"clean": 4.68, "with_it": 4.46}, "d_band_centre_of_the_bonded_atoms_when_clean_eV": 1.13, "largest_move_of_a_slab_atom_Å": 0.76, "wavenumbers_cm-1": "170 195 283 375 450 506 563 724 799 844 847 899 1002 1066 1161 1214 1357 1371 3053 3067 3077", "poses_and_their_eV_above_it_on_the_structures_mesh": [["C to 2 Si and 1 Ti; C to 1 Ti (×2); C to 1 Si and 1 Ti", 0.0], ["C to 2 Si and 2 Ti; C to 1 Ti (×2); C to 2 Si and 1 Ti", 0.05], ["C to 2 Si and 1 Ti; C to 1 Si", 0.15], ["C to 2 Si and 2 Ti; C to 1 Si and 1 Ti", 0.2]], "structure_Å": "C1 0.00 0.00 0.71; C2 -0.29 -1.14 1.50; H3 -1.27 -1.37 1.92; C4 0.83 -2.00 1.70; H5 0.77 -2.94 2.25; C6 2.06 -1.50 1.17; H7 2.99 -2.03 1.39; Ti(s) 0.32 -1.73 -0.69; Si(s) -0.98 0.65 -0.67; Si(s) 1.86 0.21 0.48"}, "notes_on_the_results": {"doubts": ["It moves an atom of the slab by 0.76 Å, so it doesn't simply lie on the face as that was cut."]}, "run_times": ["a search for a fragment's poses with the learned potential PET-MAD (79 atoms): 544 s on 16 vCPUs (AMD EPYC).", "relaxations with a learned potential, and not DFT (79 atoms): 28 s on one shared H100.", "rev-vdW-DF2 relaxation of a slab, 6 runs (72 to 79 atoms): 25 to 96 s each on 16 vCPUs (AMD EPYC).", "rev-vdW-DF2 single point on a slab, with a search for lower electronic states, 4 runs (72 to 79 atoms): 15 to 388 s each on 16 vCPUs (AMD EPYC).", "r²SCAN+rVV10 single point on a slab, with a search for lower electronic states, 2 runs (72 to 79 atoms): 68 to 175 s each on 16 vCPUs (AMD EPYC).", "optB88-vdW single point on a slab, with a search for lower electronic states, 2 runs (72 to 79 atoms): 23 to 57 s each on 16 vCPUs (AMD EPYC).", "RPBE single point on a slab, with a search for lower electronic states, 2 runs (72 to 79 atoms): 31 to 46 s each on 16 vCPUs (AMD EPYC).", "rev-vdW-DF2 force constants of an adsorbate by finite differences in the DFT code, 2 runs (79 atoms): 267 to 722 s each on 16 vCPUs (AMD EPYC, Intel Xeon)."]}